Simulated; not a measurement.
{"formula": "Ag2CdSnS4", "space_group": "Pc", "property": "Seebeck coefficient against doping and temperature", "of": {"carriers": "electrons"}, "method": {"name": "Boltzmann equation at a constant relaxation time, on r²SCAN's bands with spin–orbit coupling and without rVV10", "program": "The DFT code and BoltzTraP2 26.3.1", "known_error": "In our tests on 18 doped crystals with gaps under 1 eV in r²SCAN, it missed 76 measured coefficients by 24 μV/K in the median, and nine in ten by under 100. Our checks add no k-points between the lines that a note describes, so a value can occasionally be off by several times what they show, above all where many bands cross near an edge, as in a supercell."}, "notes": ["Each mass is that of one parabolic band with as many electrons and the same conductivity or Seebeck coefficient. Those are of the electrons alone, and count the undoped crystal's own among them.", "The values without an axis are for grains of all orientations side by side. In so low a symmetry the axes are the conductivity's principal ones, which are found anew at each doping and temperature.", "While one sign of carrier conducts, the coefficient depends on how the relaxation time changes with energy, and not on its length. The second set of values has scattering in proportion to the density of states, which in doped crystals missed measurements by more, nearly always falling short, and sometimes had the wrong sign.", "The highest power factor is sought among the dopings of 10¹⁷ to 10²¹ per cm³ that give the coefficient the carriers' own sign, and leave the Fermi level within 0.5 eV of the gap.", "Doping only moves the Fermi level in the static crystal's bands, which is crude at 10²¹ per cm³. Phonon drag and polarons are left out, and whether the crystal can be so doped or so heated isn't calculated.", "The remaining notes are on the crystal's structure and ground state.", "r²SCAN+rVV10 puts Cu's and Ag's filled d levels too high, so such a compound's gap is typically 0.6 to 1.1 eV too narrow, and can close."], "caution": "Some of these results are doubtful; see the notes after them.", "values": {"net_doping_per_cm3": [1e+18, 1e+19, 1e+20, 1e+21], "seebeck_coefficient_microvolt_per_K": {"300 K": [-250, -93, -27, null], "600 K": [-344, -164, -54, null], "900 K": [-396, -215, -80, null]}, "seebeck_coefficient_with_scattering_by_density_of_states_microvolt_per_K": {"300 K": [-199, -54, -4, null], "600 K": [-284, -107, -11, null], "900 K": [-334, -150, -22, null]}, "seebeck_coefficient_by_axis_microvolt_per_K": {"best conducting": {"300 K": [-250, -94, -27, null], "600 K": [-344, -164, -54, null], "900 K": [-397, -216, -81, null]}, "second": {"300 K": [-250, -93, -28, null], "600 K": [-343, -163, -55, null], "900 K": [-398, -216, -82, null]}, "third": {"300 K": [-250, -94, -26, null], "600 K": [-344, -164, -53, null], "900 K": [-395, -214, -79, null]}}, "conductivity_over_relaxation_time_1e18_per_ohm_m_s": {"300 K": [0.18, 1.6, 10, null], "600 K": [0.16, 1.5, 10, null], "900 K": [0.15, 1.3, 9.8, null]}, "conductivity_over_relaxation_time_by_axis_1e18_per_ohm_m_s": {"best conducting": {"300 K": [0.19, 1.7, 11, null], "600 K": [0.17, 1.6, 11, null], "900 K": [0.15, 1.4, 10, null]}, "second": {"300 K": [0.17, 1.5, 10, null], "600 K": [0.15, 1.4, 9.9, null], "900 K": [0.14, 1.3, 9.6, null]}, "third": {"300 K": [0.17, 1.5, 9.9, null], "600 K": [0.15, 1.4, 9.7, null], "900 K": [0.14, 1.3, 9.3, null]}}, "undoped_seebeck_coefficient_microvolt_per_K": {"600 K": -626, "900 K": -422}, "undoped_seebeck_coefficient_with_scattering_by_density_of_states_microvolt_per_K": {"600 K": -749, "900 K": -484}, "undoped_seebeck_coefficient_by_axis_microvolt_per_K": {"best conducting": {"600 K": -630, "900 K": -416}, "second": {"600 K": -611, "900 K": -421}, "third": {"600 K": -636, "900 K": -429}}, "undoped_conductivity_over_relaxation_time_1e18_per_ohm_m_s": {"600 K": 0.00073, "900 K": 0.027}, "undoped_conductivity_over_relaxation_time_by_axis_1e18_per_ohm_m_s": {"best conducting": {"600 K": 0.00077, "900 K": 0.029}, "second": {"600 K": 0.00072, "900 K": 0.026}, "third": {"600 K": 0.0007, "900 K": 0.026}}, "undoped_carriers_of_each_sign_per_cm3": {"600 K": 4200000000000000.0, "900 K": 1.7e+17}, "fermi_level_above_the_conduction_band_bottom_eV": {"300 K": [0.0, 0.1, 0.39, null], "600 K": [-0.07, 0.08, 0.38, null], "900 K": [-0.17, 0.03, 0.36, null]}, "conductivity_mass_in_electron_masses": {"300 K": [0.16, 0.18, 0.27, null], "600 K": [0.18, 0.19, 0.28, null], "900 K": [0.2, 0.21, 0.29, null]}, "seebeck_mass_in_electron_masses": {"300 K": [0.15, 0.15, 0.19, null], "600 K": [0.15, 0.16, 0.2, null], "900 K": [0.16, 0.17, 0.2, null]}, "highest_power_factor_over_relaxation_time_1e10_W_per_m_K2_s": {"300 K": 1.5, "600 K": 4.0, "900 K": 7.2}, "doping_at_that_power_factor_per_cm3": {"300 K": 5e+18, "600 K": 2e+19, "900 K": 3e+19}, "seebeck_coefficient_at_that_power_factor_microvolt_per_K": {"300 K": -137, "600 K": -136, "900 K": -137}, "gap_of_these_bands_eV": 0.91}, "structure": {"cell": {"a": 6.73, "b": 7.037, "c": 10.608, "beta": 129.5}, "sites": [["Ag", "2a", 0, 0.1566, 0], ["Ag", "2a", 0.2629, 0.3293, 0.7515], ["Cd", "2a", 0.7474, 0.324, 0.2448], ["Sn", "2a", 0.4981, 0.1742, 0.4981], ["S", "2a", 0.1353, 0.3306, 0.2552], ["S", "2a", 0.3736, 0.1474, 0.9961], ["S", "2a", 0.6271, 0.3324, 0.7421], ["S", "2a", 0.8579, 0.1781, 0.5]], "relaxed_in": "r²SCAN+rVV10", "starting_structure": "a calculated one from the Open Quantum Materials Database"}, "ground_state": {"method": "r²SCAN+rVV10", "program": "dft", "energy_above_hull_meV_per_atom": 6, "magnetic_order": "none"}, "notes_on_the_results": {"notes": ["The bands have a gap of 0.91 eV, against a gap of 0.93 eV without spin–orbit coupling.", "Within 0.3 eV of their bottom, the conduction bands have minima at Γ (one valley).", "The sums count the calculated bands' states within 1.2 eV of the band edges, with BoltzTraP2's limit on the Fermi function's argument (fd._FD_XMAX) set to 60. For the second set, our script finds the mean squared velocity at each energy in bins of 0.005 meV, on up to eight randomly shifted k-meshes.", "BoltzTraP2 interpolated the bands from 559 k-points that symmetry leaves distinct, and misses further points near the edges by about 1 meV. The crystal's lattice planes lie up to 8.2 Å apart, so each k-point near a band edge was put on a line of 12 across the zone, at right angles to those planes. As a check, the sums were repeated with lines of half as many, and with a Fourier series that is smoother from one line to the next, each time with other random shifts. That changes the given tables of Seebeck coefficients and conductivities by 5% or less, with a coefficient's size taken as at least 86 μV/K and at most 500.", "The undoped values hang on the gap, and the coefficient above all on the assumption that electrons and holes have the same relaxation time. At 600 K they hold only for a perfect crystal, since a real one's defects can outnumber so few carriers. At 300 K so few carriers cross the gap that they aren't given.", "A null Seebeck coefficient at one doping is where the Fermi level would lie over 0.5 eV beyond the gap, which wasn't calculated."]}, "run_times": {"this_property": ["r²SCAN single point (16 atoms, 36 k-points): 19 s on 4 vCPUs (AMD EPYC).", "r²SCAN single point (16 atoms, 96 k-points): 12 s on 16 vCPUs (AMD EPYC).", "r²SCAN single point with band energies (16 atoms, 72 k-points, bands at 127 k-points): 30 s on 16 vCPUs (AMD EPYC).", "r²SCAN single point with band energies (16 atoms, 72 k-points, bands at 5 k-points): 36 s on 4 vCPUs (AMD EPYC).", "r²SCAN+SOC single point with band energies, 4 runs (16 atoms, 48 k-points): from 39 s (bands at 12 k-points) to 88 s (bands at 74 k-points) on 16 vCPUs (AMD EPYC), summing to 3.9 min.", "r²SCAN+SOC single point with band energies, 2 runs (16 atoms, 48 k-points, bands at 210 k-points): 7.9 to 8.9 min each on 16 vCPUs (Intel Xeon).", "BoltzTraP2, band interpolation and Boltzmann transport, 3 runs (16 atoms, 20 bands): from 23 s to 35 s (both of those: 559 irreducible k-points) on 4 vCPUs (AMD EPYC), summing to 90 s.", "BoltzTraP2, band interpolation and search for valleys (16 atoms, 20 bands, 145 irreducible k-points): 10 s on 4 vCPUs (AMD EPYC).", "Together these used 5.9 vCPU-hours."]}}